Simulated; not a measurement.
{"formula": "MgNiTi(PO4)3", "space_group": "R3c", "property": "orbital make-up of the electronic states", "method": {"name": "r²SCAN+U (U = 2.4 eV on Ni and 1.4 eV on Ti), with Löwdin's projections of the states", "program": "our DFT code", "known_error": "In our tests on eleven compounds of Cr to Ni, VASP's U, which acts on other orbitals than our DFT code's, gave the d states 1 to 9 points more of the valence edge, in one made the lowest empty state another band's, and moved the d states' centre up by up to 0.4 eV and the anion's p down by up to 0.6 in the five where those were compared, while another choice of orbitals often changes a share by 10 to 60% of itself."}, "notes": ["Our DFT code projects the states on free atoms' orbitals, made orthogonal by Löwdin's method, and our own script averages over energy, so counts and shares are approximate.", "A shell's centre is the mean energy of the middle 80% of its filled states, over all its element's atoms, and its marks are the means around their 10% and 90% points. Its count includes its share of the bonds, so a formally empty shell has one too.", "What a shell has below the lowest energy that is counted, as in the 2s bands of N, O and F, is left out, so its count can be short.", "Energies are from the Fermi level, and states are counted down to −12 eV. A shell may have gaps between its marks, so its centre is a mean and needn't be a level. Weight in a distant band can pull a mark far out, and the centre too.", "The U lowers the filled states of the shell that it acts on and raises the empty ones, so these figures depend on its size.", "Densities of states are of both spins, and are converged to about 5%, except beside narrow peaks and in dips. Those at the Fermi level are averaged over about 0.1 eV, so beside a steep edge they take in its tail.", "The rest of the states lies in shells that aren't named, such as most elements' outer s, or in no orbital, as between the atoms. Most metals' empty p shells aren't projected on, so their neighbours' counts and shares take in part of that weight.", "The remaining notes are on the crystal's structure and ground state.", "r²SCAN+U can choose the wrong magnetic order, or give one to a crystal that really has none."], "caution": "The crystal's structure or ground state is in some doubt; see the notes after the results.", "values": {"filled_shells": {"Ni 3d": {"electrons_per_atom": 8.0, "centre_eV": -3.03, "lower_mark_eV": -5.9, "upper_mark_eV": -1.0}, "Ti 3d": {"electrons_per_atom": 1.9, "centre_eV": -4.48, "lower_mark_eV": -7.8, "upper_mark_eV": -1.6}, "P 3p": {"electrons_per_atom": 1.0, "centre_eV": -5.56, "lower_mark_eV": -6.9, "upper_mark_eV": -2.6}, "O 2p": {"electrons_per_atom": 5.0, "centre_eV": -3.37, "lower_mark_eV": -7.1, "upper_mark_eV": -0.9}}, "states_at_the_fermi_level_per_eV_per_atom": 0.093, "mean_states_per_eV_per_atom_in_ranges_from_the_fermi_level": {"−1.5 to 0 eV": 0.6, "−0.3 to 0 eV": 0.12, "0 to 0.3 eV": 0.12, "0 to 1.5 eV": 0.037}, "shares_at_the_fermi_level_percent": {"O 2p": 74, "Ni 3d": 21, "P 3p": 1, "the rest": 4}, "states_at_the_fermi_level_per_eV_per_atom_of_its_element": {"Ni 3d": 0.36, "Ti 3d": 0.004, "P 3p": 0.004, "O 2p": 0.1}}, "structure": {"cell": {"a": 8.511, "c": 20.369}, "sites": [["Mg", "6a", 0, 0, -0.0004], ["Ni", "6a", 0, 0, 0.1382], ["Ti", "6a", 0, 0, 0.3536], ["P", "18b", 0.0012, 0.2946, 0.2457], ["O", "18b", 0.002, 0.1999, 0.1833], ["O", "18b", 0.006, 0.1921, 0.3073], ["O", "18b", 0.0216, 0.1844, 0.922], ["O", "18b", 0.1679, 0.4852, 0.2388]], "relaxed_in": "r²SCAN+U (U = 2.4 eV on Ni and 1.4 eV on Ti)", "starting_structure": "a calculated one from the Materials Project"}, "ground_state": {"method": "r²SCAN+U", "program": "our DFT code", "energy_above_hull_meV_per_atom": 67, "magnetic_order": "ferromagnetic"}, "notes_on_the_results": {"notes": ["Within 1.5 eV of the Fermi level the density of states, per eV and atom and averaged over about 0.1 eV, is highest (0.91) at −1.05 eV. It stays above half of that from −1.68 to −0.43 eV, which reaches beyond those 1.5 eV. Within 1.5 eV of the Fermi level it is lowest (0.000) at the upper end of that range.", "The remaining notes are on the crystal's structure and ground state.", "The gap depends on the magnetic order: on the k-points of the final runs in r²SCAN+U, an order with opposed spins at +18.0 meV per Ni has a gap of about 0.3 eV, where the given order has none.", "The electrons with a U may settle in several states, and this is the lowest that a search found in this cell.", "The crystal comes out as a metal with its U, which suits insulators: a U favours moments, and an order of charges or orbitals that would open a gap can be missed."]}, "run_times": {"this_property": ["Our DFT code, r²SCAN+U single point with density of states (36 atoms, 5×5×5 k-mesh, 10×10×10 k-mesh for the density of states, spin-polarised): 6.1 min on 16 vCPUs (AMD EPYC)."]}}